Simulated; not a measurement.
{"material": "amorphous Sc₀.₇Al₀.₃O₁.₅ on SiGe₃", "family": "amorphous insulators on silicon, germanium and other cubic channels", "design": {"channel": "SiGe3", "host": "Sc", "guest": "Al", "share": 0.3, "nitrogen": 0}, "what": "one cell of amorphous Sc₀.₇Al₀.₃O₁.₅", "formula": "Al13Sc31O66", "method": "Quenched from the melt with the learned potential PET-MAD, which also gave the vibrations, and relaxed with its cell in r²SCAN (our DFT code). The gap with vibrations is from one snapshot, so its difference from the gap at rest is noisy. A gap is at Γ. It passes over one filled level for every 20 anions, and up to as many empty ones that are spread over fewer than ten atoms. Our DFT code is version 0.2.0, and VASP is version 6.6.1, in our patched build r10. PET-MAD gives forces in two ways, as the gradient of its energy and by a quicker direct prediction, which needn't agree with it. This cell was quenched with the gradient, and the glasses in the method's own check against measurements with the direct forces. The optical permittivity is from r²SCAN in VASP.", "check_against_measurements": {"summary": "This method failed its check, against internal photoemission from one group on 12 channels and photoemission from seven groups on silicon. Between channels, a change in the insulator's conduction edge over the channel's valence edge was 0.68 eV off (root mean square), where 0.5 was allowed and predicting no change gives 0.70. A change of insulator was 0.69 eV off for electrons, against 0.64, and 0.87 for holes, against 0.92. Without silica, both were about twice as far off as predicting no change. Against internal photoemission, the conduction edges of insulators other than silica lay 0.5 eV too low on silicon, on average, and 0.5 eV too high on germanium. Barriers for holes were 0.7 eV too high on average, and Al₂O₃'s and HfO₂'s on silicon 0.9 to 2.3 eV too high. Nine of the alloy channels weren't compared, SiGe among them. The channel's gap, which the barrier for electrons subtracts, is unchecked, as are the density, the permittivity and the bonds.", "properties": {}}, "caveats": ["By our own rule, a cell is partly crystallised if its cations' strongest Bragg peak is over half a perfect crystal's. Glassy ones have 0.15 to 0.4 of it, and some lie between.", "The hybrid's gaps of these glasses can miss those of real films by about 2 eV either way. Silica's is 9.9 eV against a measured 8.9 (Afanas'ev and Stesmans, 2000)."], "quench_ps": 14.7, "partly_crystallised": false, "density_g_cm3": 3.518, "optical_permittivity_zz": 3.798, "gap_ev": {"r2scan": 4.462, "hse06": 5.687, "dielectric_dependent_pbe0": 6.582, "dielectric_dependent_pbe0_with_vibrations": 6.288}, "cations": {"Al": {"anions_around": 4.615, "median_bond_angstrom": 1.819}, "Sc": {"anions_around": 6.129, "median_bond_angstrom": 2.12}}, "largest_force_left_ev_angstrom": 0.057, "structure_from_learned_potential": {"lattice_angstrom": [[10.994, 0.0, 0.0], [0.0, 10.994, 0.0], [0.0, 0.0, 10.994]], "sites_fractional": [["O", 0.8946, 0.6839, 0.3645], ["Al", 0.8364, 0.6292, 0.5051], ["O", 0.0368, 0.9876, 0.1779], ["O", 0.4522, 0.9234, 0.0193], ["Al", 0.7772, 0.4577, 0.853], ["O", 0.5806, 0.8184, 0.238], ["Al", 0.3609, 0.7731, 0.018], ["O", 0.3469, 0.6824, 0.1533], ["O", 0.5264, 0.8025, 0.5102], ["Sc", 0.2705, 0.4917, 0.0986], ["O", 0.6558, 0.5415, 0.2377], ["Sc", 0.6212, 0.9393, 0.1171], ["O", 0.1592, 0.4517, 0.6529], ["Sc", 0.7836, 0.4542, 0.144], ["O", 0.6859, 0.0074, 0.5866], ["O", 0.0342, 0.7607, 0.5624], ["O", 0.9461, 0.4856, 0.8492], ["Sc", 0.479, 0.933, 0.8237], ["Al", 0.2644, 0.0564, 0.6338], ["O", 0.2809, 0.5942, 0.9456], ["O", 0.2348, 0.2126, 0.676], ["Al", 0.6563, 0.8424, 0.5907], ["Al", 0.5447, 0.0964, 0.6004], ["O", 0.7684, 0.5846, 0.9765], ["Sc", 0.9195, 0.1108, 0.2403], ["O", 0.1039, 0.7853, 0.3159], ["O", 0.037, 0.9131, 0.919], ["O", 0.4177, 0.0074, 0.6555], ["Al", 0.1063, 0.6106, 0.599], ["Sc", 0.0014, 0.5959, 0.2343], ["O", 0.6138, 0.829, 0.7465], ["O", 0.379, 0.598, 0.7258], ["Sc", 0.4852, 0.9131, 0.3663], ["O", 0.8237, 0.0839, 0.9237], ["O", 0.8863, 0.4406, 0.2995], ["Sc", 0.4578, 0.5204, 0.8864], ["O", 0.4941, 0.3179, 0.2966], ["Sc", 0.1448, 0.2125, 0.1397], ["O", 0.5288, 0.24, 0.6772], ["Sc", 0.8691, 0.074, 0.5378], ["O", 0.3625, 0.1013, 0.8763], ["Sc", 0.8415, 0.3611, 0.4494], ["Sc", 0.421, 0.6453, 0.5442], ["O", 0.7205, 0.5197, 0.5027], ["O", 0.0765, 0.1988, 0.3145], ["O", 0.5104, 0.0704, 0.2146], ["O", 0.6263, 0.5101, 0.8033], ["Sc", 0.2217, 0.2581, 0.8658], ["Sc", 0.3273, 0.3793, 0.6294], ["O", 0.2918, 0.3119, 0.4568], ["O", 0.3371, 0.2738, 0.1347], ["O", 0.3871, 0.3476, 0.8314], ["O", 0.3216, 0.8658, 0.3504], ["Sc", 0.2643, 0.6867, 0.322], ["Sc", 0.2178, 0.9593, 0.8937], ["O", 0.9094, 0.0069, 0.7121], ["O", 0.9631, 0.2494, 0.56], ["O", 0.1141, 0.6805, 0.758], ["O", 0.8013, 0.3501, 0.97], ["O", 0.8177, 0.171, 0.3854], ["O", 0.0299, 0.2685, 0.8382], ["O", 0.2437, 0.6395, 0.5089], ["Sc", 0.0042, 0.8395, 0.7257], ["Sc", 0.3675, 0.1938, 0.3411], ["O", 0.5106, 0.6896, 0.9757], ["O", 0.959, 0.2282, 0.0921], ["Sc", 0.5716, 0.4667, 0.3848], ["Sc", 0.7309, 0.1946, 0.0297], ["Sc", 0.9422, 0.6446, 0.9428], ["O", 0.1728, 0.5381, 0.2451], ["O", 0.1601, 0.9714, 0.7209], ["O", 0.152, 0.3654, 0.014], ["O", 0.9578, 0.5316, 0.5638], ["O", 0.4788, 0.4691, 0.5555], ["O", 0.7904, 0.7704, 0.5627], ["Al", 0.9826, 0.3646, 0.9822], ["Sc", 0.3848, 0.0883, 0.0801], ["Sc", 0.7522, 0.9617, 0.8142], ["Sc", 0.9877, 0.0925, 0.8728], ["O", 0.995, 0.7284, 0.0948], ["O", 0.5977, 0.0714, 0.8194], ["O", 0.2666, 0.0804, 0.2216], ["Sc", 0.6743, 0.7125, 0.8873], ["O", 0.2235, 0.8618, 0.0532], ["O", 0.7953, 0.3703, 0.7111], ["O", 0.3295, 0.8128, 0.8489], ["O", 0.7468, 0.0701, 0.1731], ["O", 0.8593, 0.7632, 0.8206], ["Sc", 0.9844, 0.3868, 0.6956], ["Al", 0.5014, 0.3253, 0.1295], ["Al", 0.9811, 0.8071, 0.4192], ["Sc", 0.6334, 0.3967, 0.6343], ["O", 0.5059, 0.099, 0.4413], ["O", 0.2216, 0.0692, 0.4784], ["O", 0.448, 0.6078, 0.357], ["O", 0.96, 0.4974, 0.0823], ["O", 0.4634, 0.4713, 0.0736], ["O", 0.6727, 0.3047, 0.17], ["Al", 0.2631, 0.6699, 0.807], ["Al", 0.0648, 0.8682, 0.0773], ["O", 0.6618, 0.3096, 0.4655], ["O", 0.1619, 0.1185, 0.9762], ["Al", 0.4893, 0.2038, 0.838], ["Sc", 0.6425, 0.1851, 0.318], ["Sc", 0.1331, 0.2325, 0.4829], ["Sc", 0.165, 0.9683, 0.3263], ["O", 0.6967, 0.8717, 0.9695], ["Sc", 0.5255, 0.6479, 0.1807], ["O", 0.9626, 0.9684, 0.4225], ["O", 0.5384, 0.2232, 0.9978]]}, "structure_after_r2scan": {"lattice_angstrom": [[11.227, -0.057, 0.078], [-0.057, 10.768, 0.061], [0.078, 0.061, 10.934]], "sites_fractional": [["O", 0.8997, 0.6819, 0.3621], ["Al", 0.8377, 0.6302, 0.5049], ["O", 0.0321, 0.9966, 0.1547], ["O", 0.4549, 0.9186, 0.0211], ["Al", 0.777, 0.4513, 0.8536], ["O", 0.5768, 0.8176, 0.2421], ["Al", 0.3599, 0.7665, 0.0122], ["O", 0.3472, 0.6813, 0.1551], ["O", 0.5258, 0.805, 0.5137], ["Sc", 0.2726, 0.4928, 0.1016], ["O", 0.6532, 0.54, 0.2337], ["Sc", 0.6216, 0.9374, 0.1177], ["O", 0.149, 0.4438, 0.6532], ["Sc", 0.7773, 0.4487, 0.138], ["O", 0.6815, 0.0147, 0.5795], ["O", 0.0337, 0.762, 0.5564], ["O", 0.9449, 0.4795, 0.8489], ["Sc", 0.4863, 0.9362, 0.8277], ["Al", 0.2753, 0.0562, 0.6319], ["O", 0.2861, 0.6058, 0.9473], ["O", 0.2376, 0.2126, 0.6747], ["Al", 0.6557, 0.8465, 0.5901], ["Al", 0.5469, 0.1045, 0.5883], ["O", 0.7692, 0.5782, 0.973], ["Sc", 0.9181, 0.1095, 0.2452], ["O", 0.1058, 0.7948, 0.3033], ["O", 0.0448, 0.9139, 0.921], ["O", 0.4272, 0.0123, 0.654], ["Al", 0.101, 0.6079, 0.5991], ["Sc", 0.9972, 0.5844, 0.2321], ["O", 0.6212, 0.8348, 0.7491], ["O", 0.3682, 0.5909, 0.7206], ["Sc", 0.4809, 0.9143, 0.3663], ["O", 0.8283, 0.0825, 0.9304], ["O", 0.8782, 0.4328, 0.295], ["Sc", 0.4567, 0.5221, 0.8836], ["O", 0.4987, 0.3218, 0.2995], ["Sc", 0.1554, 0.2237, 0.151], ["O", 0.536, 0.2377, 0.6829], ["Sc", 0.8663, 0.0693, 0.535], ["O", 0.3646, 0.0928, 0.869], ["Sc", 0.8374, 0.358, 0.4519], ["Sc", 0.417, 0.6497, 0.5397], ["O", 0.7232, 0.5176, 0.5017], ["O", 0.0801, 0.1932, 0.3209], ["O", 0.5099, 0.0716, 0.2072], ["O", 0.6255, 0.5038, 0.8065], ["Sc", 0.2168, 0.2603, 0.8628], ["Sc", 0.3223, 0.3927, 0.6298], ["O", 0.2891, 0.3238, 0.4571], ["O", 0.3293, 0.2958, 0.1563], ["O", 0.3817, 0.3492, 0.8261], ["O", 0.3185, 0.8656, 0.3578], ["Sc", 0.2597, 0.6859, 0.3217], ["Sc", 0.2194, 0.9592, 0.886], ["O", 0.9028, 0.9926, 0.6954], ["O", 0.9614, 0.244, 0.558], ["O", 0.1137, 0.6783, 0.7574], ["O", 0.799, 0.3378, 0.9687], ["O", 0.8138, 0.1718, 0.3826], ["O", 0.0301, 0.2553, 0.8494], ["O", 0.2393, 0.6332, 0.5083], ["Sc", 0.011, 0.8481, 0.7222], ["Sc", 0.3654, 0.2037, 0.3435], ["O", 0.5109, 0.6908, 0.9682], ["O", 0.9751, 0.2296, 0.0939], ["Sc", 0.5745, 0.4692, 0.3884], ["Sc", 0.7033, 0.1851, 0.0097], ["Sc", 0.9416, 0.6442, 0.939], ["O", 0.1671, 0.5364, 0.2445], ["O", 0.1717, 0.9605, 0.7105], ["O", 0.155, 0.3745, 0.009], ["O", 0.9548, 0.5288, 0.5642], ["O", 0.4826, 0.4738, 0.559], ["O", 0.7841, 0.771, 0.557], ["Al", 0.9871, 0.3649, 0.9802], ["Sc", 0.3827, 0.0819, 0.0755], ["Sc", 0.7668, 0.9576, 0.8212], ["Sc", 0.9946, 0.0955, 0.961], ["O", 0.9991, 0.721, 0.0925], ["O", 0.6053, 0.0794, 0.8546], ["O", 0.2699, 0.0839, 0.2225], ["Sc", 0.676, 0.7093, 0.887], ["O", 0.2293, 0.8616, 0.0503], ["O", 0.7941, 0.3688, 0.7095], ["O", 0.3339, 0.8156, 0.8424], ["O", 0.7458, 0.0734, 0.1705], ["O", 0.8623, 0.7668, 0.822], ["Sc", 0.979, 0.3737, 0.6989], ["Al", 0.4956, 0.3311, 0.1331], ["Al", 0.9852, 0.808, 0.4107], ["Sc", 0.6335, 0.3988, 0.6367], ["O", 0.5021, 0.1021, 0.4337], ["O", 0.2316, 0.0752, 0.4769], ["O", 0.4455, 0.6079, 0.3571], ["O", 0.9542, 0.4918, 0.0798], ["O", 0.4624, 0.4774, 0.071], ["O", 0.6611, 0.3008, 0.1564], ["Al", 0.2606, 0.6724, 0.8033], ["Al", 0.0755, 0.8597, 0.0822], ["O", 0.6584, 0.3048, 0.4682], ["O", 0.1845, 0.1231, 0.9899], ["Al", 0.4826, 0.2061, 0.8386], ["Sc", 0.6415, 0.1845, 0.3101], ["Sc", 0.1352, 0.2364, 0.4911], ["Sc", 0.1685, 0.9766, 0.3295], ["O", 0.7027, 0.863, 0.977], ["Sc", 0.5223, 0.6471, 0.1811], ["O", 0.963, 0.9716, 0.4077], ["O", 0.5117, 0.2306, 0.0005]]}, "run_times": ["r²SCAN and HSE06 on the channel's crystal in our DFT code (8 atoms): 227 s on 16 vCPUs (AMD EPYC).", "melt and quench of the insulator on the channel with PET-MAD, 10 runs (239 atoms): 476 to 1,317 s each on 16 vCPUs (AMD EPYC, Intel Xeon).", "r²SCAN relaxation of the stack in our DFT code, 10 runs (239 atoms): 188 to 323 s each on 16 vCPUs (AMD EPYC, Intel Xeon).", "melt, quench and vibrations of the glass with PET-MAD, on its energy's gradient, 6 runs (110 atoms): 1,768 to 1,846 s each on 4 vCPUs (Intel Xeon).", "r²SCAN relaxation of the glass in our DFT code, 6 runs (110 atoms): 106 to 324 s each on 16 vCPUs (AMD EPYC, Intel Xeon).", "levels of the glass in our DFT code, once with HSE06 and twice with dielectric-dependent PBE0, 6 runs (110 atoms): 231 to 377 s each on 16 vCPUs (AMD EPYC, Intel Xeon)."]}